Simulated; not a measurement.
{"formula": "InGa3N4", "space_group": "Cm", "property": "point defect", "of": {"defect": "N on Ga's site", "site": ["Ga", "2a", 0.4981, 0, 0.5038]}, "method": {"name": "r²SCAN supercell at one k-point, searched from several starting structures in PBEsol, corrected for its size, and set against HSE06's band edges", "program": "VASP 6.6.1, with our DFT code for the band edges and the permittivity, and pydefect 0.10.1 for the correction", "known_error": "This sort of defect wasn't checked systematically, but donors' levels deeper than 0.1 eV were 0.4 eV from measured ones on average, and anion vacancies' 0.6 eV; formation energies were 0.5 eV off for Schottky and Frenkel pairs, nearly all in halides, and a like calculation of neutral oxygen vacancies was 0.8 eV off."}, "notes": ["Charges from +2 to 0 were calculated, in a supercell of 72 atoms whose images lie 9.8 Å apart. There, at one mean-value k-point, away from Γ, VASP relaxed twelve defect structures with PBEsol, and then, with r²SCAN, the best at each charge that the defect held. A relaxation stops, often at its first step in the second functional, once it is predicted to gain under 4 meV more in the first or 8 meV in the second, and that gain is counted. One that runs out of steps may have up to 50 meV left. The size correction (after Kumagai and Oba) uses a static permittivity of 10.6 to 11.5 by axis. Of three sites it is on the one that is lowest at a charge of +2, by 0.32 and 0.44 eV in PBEsol. Its other charges were started only there, and on another site its levels may differ.", "Only the nearest neighbours are listed, so longer bonds may be left out.", "The remaining notes are on the crystal's structure and ground state.", "The gap in r²SCAN is typically 20 to 30% too narrow, by our tests."], "caution": "Some of these results are doubtful; see the notes after them.", "structure": {"cell": {"a": 12.063, "b": 3.266, "c": 5.681, "beta": 117.8}, "sites": [["In", "2a", 0, 0, 0], ["Ga", "2a", 0.2459, 0, 0.5812], ["Ga", "2a", 0.4981, 0, 0.5038], ["Ga", "2a", 0.7542, 0, 0.0913], ["N", "2a", 0.1994, 0, 0.1997], ["N", "2a", 0.4265, 0, 0.7427], ["N", "2a", 0.6864, 0, 0.6925], ["N", "2a", 0.9374, 0, 0.2919]], "relaxed_in": "r²SCAN", "starting_structure": "an ordered model of a disordered alloy, made by putting other elements into a structure from the Materials Project or the Crystallography Open Database and relaxing it with the learned potential PET-OMat"}, "values": {"host_band_gap_eV": 2.18, "stable_charges": [2, 1, 0], "further_charges_may_be_stable": true, "transition_levels": [{"charges": "+2/+1", "above_valence_band_eV": 0.77, "below_conduction_band_eV": 1.42}, {"charges": "+1/0", "above_valence_band_eV": 1.5, "below_conduction_band_eV": 0.69}], "formation_energy_with_fermi_level_at_valence_band_top_eV": {"+2": 4.05, "+1": 4.82, "0": 6.31}, "formation_energy_with_fermi_level_in_mid_gap_eV": 5.91, "growth_for_these_energies": {"chemical_potentials_from_elements_at_0_K_eV": {"N": -0.2, "Ga": -1.11}, "in_equilibrium_with": ["the phases into which the crystal would decompose, in its place", "elemental In", "solid GaN from the Materials Project"]}, "unpaired_electrons": {"+2": 0, "+1": 1, "0": 0}, "capture_of_a_carrier": {"charge_before": 2, "captures": "electron", "zero_phonon_line_eV": 1.42, "relaxation_energy_eV": 0.38, "mean_phonon_energy_meV": 70, "huang_rhys_factor": 5.4, "classical_barrier_to_nonradiative_capture_eV": 0.71, "emission_peak_if_radiative_eV": 1.04, "emission_width_at_300_K_eV": 0.41}}, "ground_state": {"method": "r²SCAN", "program": "our DFT code", "energy_above_hull_meV_per_atom": 55, "magnetic_order": "none"}, "notes_on_the_results": {"notes": ["Aligned by the mean electrostatic potential, HSE06's valence-band top lies 0.54 eV below r²SCAN's, and its conduction-band bottom 0.25 eV above r²SCAN's, whose gap is 1.39 eV with the supercell's settings. Unless it is said below, a deep level stays put while those edges move, so its depth changes by that edge's shift.", "At a charge of +2, it has 3 N at 1.38 Å, where Ga had 4 N at 1.92 to 2.01 Å, and lies 0.6 Å off the site. At a charge of +1, with one unpaired electron and 48% of the atoms' spin on one N, it has 3 N at 1.40 to 1.45 Å, where Ga had 4 N at 1.92 to 2.01 Å, and lies 0.5 Å off the site. At a charge of 0, it has 3 N at 1.44 to 1.52 Å, where Ga had 4 N at 1.92 to 2.01 Å, and lies 0.4 Å off the site.", "By these energies the crystal can't form from N₂ at 1000 K and 1 bar (−1.03 eV for N), so, of the growths that its competing phases allow, the one that needs the least of that gas is taken, whether or not it is the best. These energies put the crystal 55 meV per atom above its competing phases of other formulas, so it is taken as level with them, which narrows the chemical potentials' range or fixes them.", "At a charge of +2 the defect can capture an electron from the conduction-band bottom, which frees 1.42 eV. The atoms then move, by 1.3 amu^½ Å in mass-weighted distance, and give 0.38 eV to phonons, so the emission peaks at 1.04 eV. Of that relaxation, 0.13 eV is the correction for the cell's size, mostly for the ions' polarisation beyond it. The motion and its forces are only those within the cell. By the forces that set off that motion, the phonons' mean energy is 70 meV, and so the Huang–Rhys factor is 5.4. That makes the band 0.38 eV wide at half its height in the cold, and 0.41 eV at 300 K. The two states' parabolas cross 0.71 eV up, which is the classical barrier to capture without light. Any error in HSE06's gap passes into these energies. Stiff modes rule the phonons' mean energy, so the Huang–Rhys factor is a lower bound. In our tests in GaN, this method's emission peaks were 0.15 to 0.9 eV too low.", "No run was made at a negative charge, since the search stops where PBEsol shows no level of the defect's own for more electrons, so such a state isn't ruled out.", "No growth is in equilibrium with so unstable a crystal. Its own atoms' chemical potentials are on average 0.06 eV higher than those that are used, and one element's may be several times that, which would shift the formation energies, but not the levels."]}, "run_times": {"this_property": ["Our DFT code, r²SCAN single point (8 atoms, 96 k-points): 4 s on 4 vCPUs (AMD EPYC).", "Our DFT code, HSE06 single point with band energies (8 atoms, 225 k-points, bands at 1 k-point): 77 s on 16 vCPUs (AMD EPYC).", "Our DFT code, r²SCAN single point with band energies (8 atoms, 225 k-points, bands at 4 k-points): 9 s on 4 vCPUs (AMD EPYC).", "Our DFT code, r²SCAN DFPT Γ-point phonons, permittivity and Born charges with their ground state (8 atoms, 240 k-points, 1,080-point k-mesh for the density and further k-points of its own for the field's response): 61 s on 16 vCPUs (AMD EPYC).", "pydefect, finite-size charge corrections, 11 runs: 2 to 3 s each on 4 vCPUs, summing to 24 s.", "Its runs, timed or not, include those on the perfect crystal, and any on an element, but not those behind its hull of competing phases."]}}